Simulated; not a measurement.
{"formula": "In(OH)3", "space_group": "R-3", "property": "an insulator's quasiparticle gap, with spin–orbit coupling", "method": {"name": "G₀W₀ with spin–orbit coupling, starting from the crystal as relaxed in r²SCAN", "program": "dft", "run_in": "G₀W₀ with spin–orbit coupling", "as_run": ["G₀W₀ from r²SCAN, by the DFT code, on the structure that r²SCAN relaxed in the DFT code, with the screening's full dependence on frequency and without phonons. Each band edge is then moved as spin–orbit coupling moves it in r²SCAN."], "by_quantity": ["band gap, least direct gap: G₀W₀ from r²SCAN, plus r²SCAN's shift by spin–orbit coupling"], "in_general": "One step of many-body perturbation theory corrects the band edges, usually r²SCAN's. With elements beyond Ni, each then moves as spin–orbit coupling moves it in r²SCAN. Excitons and phonons are left out. On 23 heavy-atom crystals it missed measured gaps by 0.2 eV on average and 0.9 at worst, mostly too wide. Beyond those, CsF's was 0.8 too narrow. Copper's filled d levels make gaps about 1 eV too narrow, probably partly because our basis is incomplete. The DFT code calculates the quasiparticle levels, and r²SCAN's with and without the coupling. Our own scripts extrapolate the first in plane waves and k-points, interpolate them onto the crystal's denser bands, and add the coupling's effect.", "caveats": ["No parameter was fitted to measurement, but r²SCAN is G₀W₀'s usual start here because it came nearest to measured gaps in tests, which may have included this crystal.", "The real crystal is cubic, with each H in one of two places at random. This is an ordered model of it."]}, "notes": ["G₀W₀ from r²SCAN, by the DFT code, on the structure that r²SCAN relaxed in the DFT code, with the screening's full dependence on frequency and without phonons. Each band edge is then moved as spin–orbit coupling moves it in r²SCAN."], "values": {"band_gap_by_G₀W₀_plus_r²SCAN's_shift_by_spin–orbit_coupling_in_eV": 5.64, "least_direct_gap_by_G₀W₀_plus_r²SCAN's_shift_by_spin–orbit_coupling_in_eV": 5.78, "excess_of_the_least_direct_gap_over_the_band_gap_by_G₀W₀_plus_r²SCAN's_shift_by_spin–orbit_coupling_in_eV": 0.14}, "structure": {"cell": {"a": 11.324, "c": 6.859}, "sites": [["In", "3a", 0, 0, 0], ["In", "9e", 0.5, 0, 0], ["O", "18f", 0.0074, 0.1629, 0.1759], ["O", "18f", 0.0528, 0.2732, 0.6037], ["H", "18f", 0.0235, 0.5992, 0.6505], ["H", "18f", 0.0734, 0.8807, 0.7382]], "relaxed_in": "r²SCAN", "starting_structure": "a calculated one from the Materials Project"}, "notes_on_the_results": {"notes": ["Band gap in G₀W₀, with spin–orbit coupling: 5.64 eV, indirect, from the zone-boundary point k = (0, 1, 0.5) to Γ. The least direct gap is 5.78 eV, at Γ. Here k is in the reciprocal axes of the conventional cell. Without the coupling the band gap is 5.64 eV. The steps and the error that follow are of that gap.", "In r²SCAN, G₀W₀'s two edge states lie 3.57 eV apart. With bare exact exchange in place of r²SCAN's exchange and correlation they would lie 12.6 eV apart, so screening takes back 7.0 eV. The quasiparticles' weights Z are 0.79 at the top and 0.85 at the bottom.", "Convergence: 32 k-points, with the screening and the empty bands cut off at 100 eV, give an unconverged 5.18 eV. Extrapolating the mesh, from 8 and 32 points, changes that by −0.01 eV. Extrapolating the basis, by runs with harder PAW files and cutoffs of up to 260 eV on a coarser mesh, and by a remainder that is fitted to higher cutoffs in small cells, changes it by +0.48 eV. The numerical error is about ±0.08 eV, mostly from the basis."], "on_the_method": {"caveats": ["The numerical error is about ±0.08 eV, mostly from the basis."], "uncertainty_of_the_calculation": {"band gap": "0.08 eV"}}}, "run_times": {"this_calculation": ["G₀W₀@r²SCAN quasiparticle energies with their ground state, 4 runs (28 atoms): from 12 s (2 k-points, 645 bands, 100 eV screening cutoff) to 27 s (2 k-points, 1,306 bands, 165 eV screening cutoff) on 4 vCPUs (AMD EPYC), summing to 73 s.", "G₀W₀@r²SCAN quasiparticle energies with their ground state, 2 runs (28 atoms): 20 s (32 k-points, 645 bands, 100 eV screening cutoff) and 42 s (2 k-points, 2,501 bands, 260 eV screening cutoff) on 16 vCPUs.", "r²SCAN single point with band energies (28 atoms, 32 k-points, bands at 6 k-points): 7 s on 4 vCPUs (AMD EPYC).", "r²SCAN+SOC single point with band energies (28 atoms, 32 k-points, with a search for the band edges over many further k-points): 9 s on 16 vCPUs (AMD EPYC).", "Together these used 24 vCPU-minutes."]}}